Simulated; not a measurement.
{"formula": "MnPO4·H2O", "space_group": "C2/c", "property": "electric field gradients and quadrupole couplings", "method": {"name": "r²SCAN+U (U = 1.7 eV on Mn)", "program": "dft", "known_error": "In our tests on 74 crystals, none a known magnet or with a U, 83 quadrupole couplings lay typically 10% from the measured ones, but small ones can be far off, and in four salts with nearly degenerate d orbitals Fe's Mössbauer splittings were mostly 1.6 to 3 times too large."}, "notes": ["The gradients are for atoms at rest. Vzz is the tensor's principal value of largest size. A coupling is the size of eQVzz/h, for the isotope's tabulated quadrupole moment Q (Stone, IAEA, INDC(NDS)-0833, 2021). A site's number counts its element's sites in the structure's order.", "The gradients are those of the magnetic state, whose order, uneven filling of the orbitals or slight distortion can give a site a gradient or an asymmetry that the structure's symmetry forbids. Where it makes a site's atoms differ, the largest is given. An NQR line leaves out the hyperfine field of that order, which would split it.", "Our tests had no ²H. Where water or a CH₃, NH₃ or NH₄ group turns, a measured coupling is an average, and can be far smaller.", "The remaining notes are on the crystal's structure and ground state.", "In our tests on oxides, the gap in r²SCAN with a U missed measured ones by 0.5 eV on average, and was about as often too wide as too narrow.", "r²SCAN+U can choose the wrong magnetic order, or give one to a crystal that really has none."], "caution": "Some of these results are doubtful; see the notes after them.", "structure": {"cell": {"a": 6.864, "b": 7.574, "c": 7.396, "beta": 112.02}, "sites": [["Mn", "4c", 0.25, 0.25, 0], ["H", "8f", 0.088, 0.0238, 0.7033], ["P", "4e", 0, 0.4226, 0.25], ["O", "4e", 0, 0.8999, 0.25], ["O", "8f", 0.0368, 0.306, 0.0969], ["O", "8f", 0.1971, 0.461, 0.8452]], "relaxed_in": "r²SCAN+U (U = 1.7 eV on Mn)", "starting_structure": "a measured one from the Crystallography Open Database"}, "values": {"sites": {"Mn": {"Vzz_1e21_V_per_m2": -1.62, "asymmetry": 0.19, "Vzz_axis": "at 79° to its shortest bond (to O)", "isotope": "55Mn", "quadrupole_coupling_size_MHz": 12.9, "highest_NQR_line_MHz": 3.84}, "H": {"Vzz_1e21_V_per_m2": 3.16, "asymmetry": 0.07, "isotope": "2H", "quadrupole_coupling_size_MHz": 0.218, "highest_NQR_line_MHz": 0.168}, "P": {"Vzz_1e21_V_per_m2": -0.9, "asymmetry": 0.93}, "O1": {"Vzz_1e21_V_per_m2": 10.1, "asymmetry": 0.99, "isotope": "17O", "quadrupole_coupling_size_MHz": 6.22, "highest_NQR_line_MHz": 1.65}, "O2": {"Vzz_1e21_V_per_m2": 10.6, "asymmetry": 0.41, "isotope": "17O", "quadrupole_coupling_size_MHz": 6.54, "highest_NQR_line_MHz": 1.9}, "O3": {"Vzz_1e21_V_per_m2": 9.82, "asymmetry": 0.55, "isotope": "17O", "quadrupole_coupling_size_MHz": 6.08, "highest_NQR_line_MHz": 1.73}}}, "ground_state": {"method": "r²SCAN+U", "program": "dft", "energy_above_hull_meV_per_atom": 0, "magnetic_order": "antiferromagnetic"}, "notes_on_the_results": {"notes": ["By Löwdin's projections, Mn's d orbitals hold 4.94 electrons, and dxy + dx²−y² − (dxz + dyz)/2 − dz² is −0.41, with z along the axis of Vzz. These counts move charge from anions to cations, so they compare only between sites with like neighbours, and to about 0.03 electron. A positive imbalance makes Vzz more positive, but uneven p orbitals, which aren't counted, often outweigh it.", "Where the asymmetry is near 1, Vzz's sign and axis say little.", "The remaining notes are on the crystal's structure and ground state.", "The electrons with a U may settle in several states, and this is the lowest that a search found in this cell."]}, "run_times": {"this_property": ["r²SCAN+U single point with electric field gradients (36 atoms, 120 k-points, spin-polarised): 25 s on 16 vCPUs (AMD EPYC).", "r²SCAN+U single point (36 atoms, 120 k-points, spin-polarised): 39 s on 16 vCPUs (AMD EPYC).", "Together these used 17 vCPU-minutes."]}}